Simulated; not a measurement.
{"formula": "Ti3NbPd12", "space_group": "P4/mmm", "property": "Bader charges", "method": {"name": "r²SCAN, with Bader's analysis of the density", "program": "our DFT code", "known_error": "In our tests on over 100 crystals, our DFT code's and VASP's mean charges of an element differed by 0.01 e in the median, and by about 0.3 e at most, in perchlorates, where our DFT code's match a calculation with all the electrons."}, "notes": ["A Bader charge is not an oxidation state: in a salt it's usually smaller, and in an alloy it also counts how the atoms share the space.", "Our own script averages the atoms' charges, and gives any maximum of the density on a bond between two like atoms of a non-metal or metalloid to those atoms.", "Electrons between the atoms, as in an electride, count as an atom's unless the density has a maximum there."], "caution": "The crystal's structure or ground state is in some doubt; see the notes after the results.", "structure": {"cell": {"a": 3.909, "c": 15.625}, "sites": [["Ti", "1a", 0, 0, 0], ["Ti", "2g", 0, 0, 0.2461], ["Nb", "1b", 0, 0, 0.5], ["Pd", "1c", 0.5, 0.5, 0], ["Pd", "1d", 0.5, 0.5, 0.5], ["Pd", "2h", 0.5, 0.5, 0.2493], ["Pd", "4i", 0, 0.5, 0.1244], ["Pd", "4i", 0, 0.5, 0.3736]], "relaxed_in": "r²SCAN", "starting_structure": "a calculated one from the Alexandria database"}, "values": {"mean_charges_e": {"Ti": 1.56, "Nb": 1.46, "Pd": -0.51}, "mean_basin_volumes_Å3": {"Ti": 9.7, "Nb": 12.8, "Pd": 16.4}}, "ground_state": {"method": "r²SCAN", "program": "our DFT code", "energy_above_hull_meV_per_atom": 42, "magnetic_order": "antiferromagnetic"}, "notes_on_the_results": {"notes": ["The remaining notes are on the crystal's structure and ground state.", "DFT often gives a metal weak moments that the real one lacks, so this one's may not be real."]}, "run_times": {"this_property": ["Our DFT code, r²SCAN single point with Bader charges (32 atoms, 432 k-points, spin-polarised): 2.7 min on 16 vCPUs (AMD EPYC)."]}}